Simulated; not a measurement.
{"formula": "Ti2BC", "space_group": "Cmcm", "property": "plasma frequency and Fermi velocity", "method": {"name": "r²SCAN", "program": "The DFT code and BoltzTraP2 26.3.1", "known_error": "In our tests on 28 metals, its plasma frequencies missed the measured ones by 13% in the median and were mostly too high, most of all in the magnets Fe and FeSn, at 1.7 and 2.6 times the measured."}, "notes": ["BoltzTraP2 interpolated the bands from 1076 irreducible k-points. The sums over the Fermi surface are at 300 K, without spin–orbit coupling. The plasma frequency is Drude's, unscreened. All electrons are taken to have one mean free path λ, which isn't calculated. Correlations that make electrons heavier are left out."], "structure": {"cell": {"a": 3.166, "b": 17.497, "c": 3.04}, "sites": [["Ti", "4c", 0, 0.0701, 0.25], ["Ti", "4c", 0, 0.3084, 0.25], ["B", "4c", 0, 0.4726, 0.25], ["C", "4c", 0, 0.1885, 0.25]], "relaxed_in": "r²SCAN", "starting_structure": "a calculated one from the Alexandria database"}, "values": {"plasma_frequency_eV": 3.73, "rms_fermi_velocity_1e5_m_per_s": 3.93, "resistivity_times_mean_free_path_1e-16_ohm_m2": 14.4, "lowest_plasma_frequency_eV": 3.09, "highest_plasma_frequency_eV": 4.56, "resistivity_times_mean_free_path_along_best_axis_1e-16_ohm_m2": 9.8, "resistivity_times_mean_free_path_along_worst_axis_1e-16_ohm_m2": 19.7}, "ground_state": {"method": "r²SCAN", "program": "dft", "energy_above_hull_meV_per_atom": 34, "magnetic_order": "none"}, "notes_on_the_results": {"notes": ["The plasma frequency is 4.56 eV along c, 3.36 along a and 3.09 along b, with a root mean square of 3.73. On their own k-mesh, these sums have 0.36 states per eV and atom at the Fermi level.", "The resistivity times λ is 9.80 × 10⁻¹⁶ Ω m² along c, 17.9 along a and 19.7 along b, with a harmonic mean of 14.4."]}, "run_times": {"this_property": ["r²SCAN single point with band energies (8 atoms, 560 k-points, bands at 162 k-points): 15 s on 4 vCPUs (Intel Xeon).", "r²SCAN single point with band energies, 4 runs (8 atoms, 560 k-points): from 6 s (bands at 396 k-points) to 11 s (bands at 1,076 k-points) on 16 vCPUs (AMD EPYC), summing to 33 s.", "BoltzTraP2, band interpolation and Boltzmann transport, 3 runs (8 atoms, 5 bands): from 3 s (162 irreducible k-points) to 7 s (1,076 irreducible k-points) on 4 vCPUs (Intel Xeon), summing to 14 s.", "Together these used 11 vCPU-minutes."]}}